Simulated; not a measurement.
{"subject": "Segregation of W to the coincidence interface of Cu(111) with N-terminated WC-type TaN(0001)", "series": ["Guests at the coincidence interface of Cu(111) with N-terminated WC-type TaN(0001), in which the guest changes", "W at the interfaces of Cu (fcc), in which the other material or the faces that meet changes"], "method": "Plane-wave PAW r²SCAN, at a cutoff of 510 eV, with no spin–orbit coupling, zero-point energy or entropy. The periodic cell has 147 sites and one guest for every 0.66 nm² of the interface, 8.8 Å from its images. Its size is fixed, and its second interface, whose atoms are held, is 14.0 Å away across the Cu. The learned potential PET-MAD proposed forms at the interface from 19 starts. r²SCAN relaxed 3 of those forms, mostly the likeliest to be lowest. The perfect crystal, in a cell of 108 sites, was searched likewise. The starts had the guest both on sites and in holes, and an atom that it replaces goes to the perfect crystal. A guest beside a vacancy wasn't tried, and a large one may lie lower there. Nor was it tried on the sites of the TaN or inside that, where it may lie lower. Relaxations ran to 0.015 eV/Å, looser than the program's default, on 6 k-points with a Gaussian smearing of 0.25 eV. Each energy is a single point on 35 k-points, at a smearing of 0.15 eV, with a search for lower electronic states, extrapolated to no smearing. In those the program solves a few k-points and interpolates to the rest, which isn't its default, and the search's trials take a coarser mesh. The other cells' meshes are about as dense. The other methods are such single points on r²SCAN's lowest structures, scaled to their own volume of Cu: PBEsol (480 eV, lengths × 0.9964) and RPBE (480 eV, lengths × 1.0269). Neighbours are an element's atoms up to 1.25 times as far as its nearest. A segregation energy is a form's energy less that of the guest's lowest form in the perfect crystal, so a negative one means that the interface binds it. Whether the guest would dissolve or precipitate isn't tested.", "known_errors": "In our tests on 6 cases at interfaces, twice the area moved the lowest segregation energy by 0.04 eV on average (8% of the mean size, and at most 0.11 eV), and the change in the work of separation by 0.07 eV on average (8% of the mean size, and at most 0.18 eV). Harder searches on other potentials found a form over 0.05 eV lower, in the bulk or at the interface, in none of 20 random cases, and on the faces in 4 of 20. None of those tests had a compound wire or SiO2. ", "lab_check": "Too few measurements could be compared to pass or fail our segregation energies at interfaces. Against the only one, a loosely measured enthalpy at Al's interface with Al₂O₃, r²SCAN bound the guest too weakly, by 57% of the measured size.", "clean_interface": {"method": "r²SCAN", "surface_cells_of_wire_and_partner": [4, 3], "angle_between_their_shortest_lattice_vectors_deg": 30.0, "wire_strain_percent": 0, "partner_principal_strains_percent": [-0.6, -0.6], "wire_thickness_A": 14.0, "partner_thickness_A": 9.9, "wire_atoms_in_a_full_layer": 12, "wire_atoms_added_at_the_interface": 0, "wires_outer_layers": [{"atoms": 12, "spacing_from_the_partners_first_layer_A": 1.65}], "pairs_across_the_interface": {"Cu-N": {"shortest_A": 1.88, "within_2.44_A": {"pairs_per_nm2": 31.6, "mean_A": 2.1}}, "Cu-Ta": {"shortest_A": 2.92, "within_3.62_A": {"pairs_per_nm2": 40.6, "mean_A": 3.34}}}, "work_of_parting_one_layer_within_the_wire_J_m2": 3.32, "found_by": "learned potentials' searches over translations and the number of the wire's atoms, with the lowest forms relaxed in r²SCAN. The orientation and termination were chosen, and the interface was kept sharp."}, "doubts": ["Some of these results are doubtful; see the notes after them."], "in_the_perfect_crystal": [{"form": "in place of Cu", "r²SCAN": {"site_without_the_guest": {"neighbours": "12 Cu at a mean 2.53 Å", "Voronoi_volume_A3": 11.4}, "guest_to_neighbours_A": {"Cu": [2.57, 2.57, 2.57, 2.57, 2.57, 2.57, 2.57, 2.57, 2.57, 2.57, 2.57, 2.57]}, "guest_Voronoi_volume_A3": 12.0, "largest_move_of_the_host_A": 0.04, "guest_Bader_charge_e": 0.57, "guest_Hirshfeld_moment_muB": 0.0}, "PBEsol": {"guest_Hirshfeld_moment_muB": 0.0}, "RPBE": {"guest_Hirshfeld_moment_muB": 0.0}}], "at_the_interface": [{"form": "in place of Cu, 0.2 Å from the plane", "such_places_per_nm2": 13.55, "r²SCAN": {"site_without_the_guest": {"neighbours": "2 N at a mean 2.13 Å, 9 Cu at a mean 2.54 Å and 3 Ta at a mean 3.39 Å", "Voronoi_volume_A3": 10.9}, "guest_off_that_site_A": 0.9, "guest_to_neighbours_A": {"N": [1.95, 1.96, 2.02], "Cu": [2.58, 2.68, 2.7, 2.71, 2.72, 2.84, 2.9, 2.98, 3.13]}, "guest_Voronoi_volume_A3": 11.0, "largest_move_of_the_host_A": 0.65, "guest_Bader_charge_e": 1.56, "guest_Hirshfeld_moment_muB": 0.0, "segregation_energy_eV": -2.3}, "PBEsol": {"guest_Hirshfeld_moment_muB": 0.0}, "RPBE": {"guest_Hirshfeld_moment_muB": 0.0}}, {"form": "in place of Cu, 2.8 Å from the plane (the roomiest site)", "such_places_per_nm2": 4.52, "r²SCAN": {"site_without_the_guest": {"neighbours": "12 Cu at a mean 2.54 Å", "Voronoi_volume_A3": 11.5}, "guest_to_neighbours_A": {"Cu": [2.56, 2.56, 2.56, 2.57, 2.57, 2.57, 2.58, 2.58, 2.58, 2.59, 2.59, 2.59]}, "guest_Voronoi_volume_A3": 12.1, "largest_move_of_the_host_A": 0.05, "guest_Bader_charge_e": 0.61, "guest_Hirshfeld_moment_muB": 0.0, "segregation_energy_eV": 0.02}}, {"form": "in place of Cu, 1.0 Å from the plane (the tightest site)", "such_places_per_nm2": 4.52, "r²SCAN": {"site_without_the_guest": {"neighbours": "1 N at a mean 1.88 Å and 9 Cu at a mean 2.50 Å", "Voronoi_volume_A3": 10.5}, "guest_to_neighbours_A": {"N": [1.85], "Cu": [2.52, 2.52, 2.52, 2.54, 2.54, 2.54, 2.6, 2.61, 2.61]}, "guest_Voronoi_volume_A3": 11.1, "largest_move_of_the_host_A": 0.1, "guest_Bader_charge_e": 0.97, "guest_Hirshfeld_moment_muB": 0.36, "segregation_energy_eV": 0.21}}], "lowest_form": {"segregation_energy_eV": {"r²SCAN": -2.3, "PBEsol": -2.31, "RPBE": -2.39}, "agreement": "The methods agree on the sign. In r²SCAN, PBEsol and RPBE the interface binds the guest. They span 0.09 eV, or 4% of the largest."}, "cohesion": {"method": "The cell is parted between its two materials by 13 Å of vacuum, with a dipole correction, and relaxed. The change in the work of separation is the guest's energy on the faces less that in its lowest form at the interface (Rice and Wang's measure), so a positive one strengthens it and a negative one embrittles it. This is ideal brittle parting, with no plasticity, and it matters only as far as the guest gathers there. r²SCAN relaxed 4 of the potential's forms on the faces. The two materials stay joined at the cell's second interface.", "lab_check": "This sort missed its lab check, of the sign of a guest's effect on adhesion. With the guest in the lowest form that counted on either face, r²SCAN (in some cases r²SCAN+rVV10) had the right sign in 12 of 13 cases where it lowers a measured adhesion, and in 6 of 11 where it raises one (3 of 11 before we found values on oxides' faces unsound, and stopped counting them). With the guest kept on the wire's face those were 9 of 13 and 9 of 11. Most of the measurements are loose, and a bare face can be far more reactive than a real one.", "doubts": ["Some of these results are doubtful; see the notes after them."], "with_the_guest_on_the_face_of_the_wire": {"form": "in place of Cu, 1.9 Å beneath the outermost plane of the face of Cu", "r²SCAN": {"site_without_the_guest": {"neighbours": "12 Cu at a mean 2.52 Å", "Voronoi_volume_A3": 11.3}, "guest_to_neighbours_A": {"Cu": [2.53, 2.53, 2.53, 2.56, 2.57, 2.57, 2.57, 2.57, 2.57, 2.62, 2.62, 2.62]}, "guest_Voronoi_volume_A3": 12.0, "largest_move_of_the_host_A": 0.12, "guest_Bader_charge_e": 0.61, "guest_Hirshfeld_moment_muB": 0.0, "change_in_work_function_eV": -0.01, "segregation_energy_eV": 0.04}, "PBEsol": {"guest_Hirshfeld_moment_muB": 0.0}, "RPBE": {"guest_Hirshfeld_moment_muB": 0.0}, "change_in_work_of_separation_eV_per_guest": {"r²SCAN": 2.34, "PBEsol": 2.35, "RPBE": 2.45}, "at_this_coverage": {"r²SCAN": {"J_m2": 0.56, "percent_of_the_clean_work": 23.7}}, "agreement": "The methods agree on the sign. In r²SCAN, PBEsol and RPBE it raises the work of this parting, which isn't the easiest. They span 0.11 eV, or 4% of the largest."}, "with_the_guest_on_the_face_of_the_other_material": {"form": "added, 1.0 Å beyond the outermost plane of the face of TaN", "r²SCAN": {"guest_to_neighbours_A": {"N": [1.87, 1.87, 1.87]}, "largest_move_of_the_host_A": 0.2, "guest_Bader_charge_e": 1.74, "guest_Hirshfeld_moment_muB": 0.55, "change_in_work_function_eV": -1.54, "segregation_energy_eV": -2.79}, "PBEsol": {"guest_Hirshfeld_moment_muB": 0.0}, "RPBE": {"guest_Hirshfeld_moment_muB": 0.4}, "change_in_work_of_separation_eV_per_guest": {"r²SCAN": -0.49, "PBEsol": -0.31, "RPBE": 0.22}, "at_this_coverage": {"r²SCAN": {"J_m2": -0.12, "percent_of_the_clean_work": -5.0}}, "agreement": "The methods disagree on the sign. In r²SCAN and PBEsol it lowers the work of separation of the interface. In RPBE it raises the work of separation of the interface. They span 0.71 eV, or 145% of the largest."}, "notes_on_the_results": {"doubts": ["So its faces are metastable, and the value of a guest that disturbs them is unsure by up to about 1.1 eV."]}}, "structure": {"about": "The lowest form at the interface, relaxed in r²SCAN, in Å, from the guest outwards. The interface is normal to z.", "cell": [[7.585, 4.379, 0.0], [-7.585, 4.379, 0.0], [0.0, 0.0, 23.935]], "atoms": "W 0.00 0.00 0.00; N 1.63 0.07 1.05; N -0.90 -1.39 1.04; N -0.88 1.51 1.02; Cu -1.20 2.13 -0.82; Cu -2.57 -0.13 -0.73; Cu -1.20 -2.31 -0.72; Cu 1.39 2.20 -0.75; Cu 2.63 -0.13 -0.68; Cu 1.39 -2.36 -0.74; Ta 0.77 -1.38 2.37; Cu -1.13 0.48 -2.63; Ta 0.77 1.57 2.33; Ta -1.78 0.10 2.32; Cu 1.34 0.53 -2.60; Cu 0.13 -1.65 -2.66; N 1.60 -2.81 1.11; N 1.60 3.02 1.05; N -3.45 0.10 1.04; Cu 0.12 2.72 -2.76; Cu -2.41 -1.67 -2.74; Ta 3.31 0.10 2.31; Ta -1.77 -2.83 2.30; N 1.59 0.11 3.80; N -0.93 -1.34 3.80; Cu 2.64 -1.66 -2.73; Ta -1.77 3.02 2.28; N -0.93 1.56 3.78; Cu -3.71 2.09 -0.68; Cu 0.08 4.29 -0.63; Cu 3.91 1.99 -0.74; N 4.13 -1.35 1.04; N 4.13 1.56 1.09; Cu -2.43 2.71 -2.75; Cu -3.71 0.54 -2.71; Cu 2.68 2.71 -2.73; Cu 3.93 0.49 -2.69; Cu 0.15 1.16 -4.73; Cu -4.95 -0.14 -0.49; Cu -1.10 -1.02 -4.75; N 1.60 -2.81 3.79; Ta -4.29 -1.36 2.26; Cu 1.41 -1.01 -4.75; Ta -4.28 1.57 2.27; N 1.60 3.04 3.77; N -3.46 0.11 3.77; Cu 5.17 -0.15 -0.47; Cu -2.36 1.16 -4.74; Ta 0.75 -1.34 5.21; Ta 0.75 1.58 5.20; Ta -1.78 0.12 5.20; Cu 2.67 1.16 -4.73; Cu 0.16 -3.21 -4.72; N 4.13 -1.35 3.77; N 4.12 1.57 3.78; Cu -1.11 3.36 -4.77; Cu 1.43 3.36 -4.77; Cu -3.63 -1.01 -4.78; Ta 3.28 0.12 5.20; Ta -1.78 -2.80 5.20; Ta -1.78 3.04 5.19; Cu 3.94 -1.02 -4.78; N 6.66 0.10 1.05; Cu -6.19 0.48 -2.67; N 1.58 0.13 6.62; N -0.95 -1.33 6.62; Cu 0.19 -0.36 -6.81; N -0.94 1.59 6.61; Ta -4.31 -1.34 5.19; Ta -4.31 1.58 5.19; Cu -4.91 1.17 -4.76; Cu 6.43 0.50 -2.66; Cu -1.07 1.82 -6.81; Cu 5.21 1.16 -4.75; Cu 1.46 1.82 -6.80; Cu -2.33 -0.37 -6.81; Ta -6.84 0.10 2.27; Cu 2.72 -0.37 -6.80; Cu -1.07 -2.55 -6.80; N 1.59 -2.80 6.61; Cu 1.45 -2.55 -6.81; N 1.59 3.05 6.61; N -3.47 0.13 6.61; N 6.65 0.11 3.77; N 4.11 -1.33 6.61; Cu 0.19 4.02 -6.80; Cu -3.60 1.82 -6.81; N 4.11 1.59 6.61; Cu 3.98 1.82 -6.81; Ta 0.73 -1.31 8.10; Ta 0.74 1.60 8.10; Ta -1.80 0.14 8.10; Cu -4.87 -0.36 -6.81; Ta -6.84 0.12 5.20; Cu 5.25 -0.36 -6.82; Ta 3.26 0.14 8.10; Ta -1.79 -2.78 8.10; Ta -1.80 3.07 8.10; Cu -1.04 0.29 -8.86; Cu 1.49 0.29 -8.84; Cu 0.22 -1.89 -8.87; Cu 0.24 2.48 -8.86; Ta -4.33 -1.31 8.10; Ta -4.32 1.60 8.10; Cu -2.29 -1.90 -8.86; N 6.64 0.13 6.61; N -0.95 1.60 9.25; Cu 2.77 -1.90 -8.86; Cu -2.30 2.49 -8.87; N -0.95 -1.32 9.36; N 1.58 0.14 9.37; Cu -3.56 0.29 -8.84; Cu 2.75 2.49 -8.87; Cu 4.02 0.29 -8.86; N 1.57 -2.78 9.25; N 1.57 3.06 9.36; N -3.48 0.14 9.37; N 4.10 1.60 9.25; N 4.10 -1.32 9.36; Ta -6.86 0.14 8.10; Cu -6.09 0.29 -8.86; Cu 0.28 0.93 -10.89; Cu 0.34 -0.64 10.92; Cu 6.55 0.29 -8.84; Cu -0.99 -1.24 -10.96; Cu 1.55 -1.23 -10.91; Cu 1.52 1.60 10.92; Cu -2.19 -0.54 10.92; Cu -2.28 0.95 -10.90; Cu -0.95 1.60 11.13; Cu 2.77 0.95 -10.90; Cu 2.87 -0.54 10.92; Cu -1.01 -2.78 10.92; Cu -0.98 3.15 -10.91; Cu 0.25 -3.43 -10.90; N 6.63 0.14 9.37; Cu 1.53 3.14 -10.96; Cu -3.51 -1.23 -10.91; Cu 1.57 -2.78 11.13; Cu 0.34 3.84 10.92; Cu -3.54 1.60 10.92; Cu 4.06 -1.24 -10.96; Cu -4.72 -0.64 10.92; Cu -4.78 0.93 -10.89; Cu 4.10 1.60 11.13; Cu 5.33 0.92 -10.89; Cu 5.39 -0.64 10.92"}, "notes_on_the_results": {"doubts": ["In its lowest form at the interface the two sides have sheared by 0.4 Å, which one atom couldn't do to a wide interface, so its energy depends on the cell's coverage."]}, "run_times": ["relaxations with the learned potential PET-MAD, which propose the guest's sites, 3 runs (108 to 147 atoms): 102 to 537 s each on 16 vCPUs (AMD EPYC, Intel Xeon).", "r²SCAN relaxation, 6 runs (108 to 147 atoms): 95 to 2,676 s each on 8 vCPUs (AMD EPYC, Intel Xeon).", "r²SCAN single point, with a search for lower electronic states, in the DFT code, 2 runs (108 to 147 atoms): 36 to 69 s each on one H200.", "r²SCAN single point, with a search for lower electronic states, in the DFT code (108 atoms): 615 s on 16 vCPUs (Intel Xeon).", "PBEsol stresses of the perfect crystal, for its lattice, in the DFT code (1 atoms): 4 s on 16 vCPUs (AMD EPYC).", "PBEsol single point, with a search for lower electronic states, in the DFT code, 2 runs (108 to 147 atoms): 392 to 2,597 s each on 16 vCPUs (Intel Xeon).", "PBEsol single point, with a search for lower electronic states, in the DFT code, 3 runs (108 to 147 atoms): 22 to 58 s each on one H200.", "RPBE stresses of the perfect crystal, for its lattice, in the DFT code (1 atoms): 5 s on 16 vCPUs (AMD EPYC).", "RPBE single point, with a search for lower electronic states, in the DFT code, 2 runs (108 to 147 atoms): 699 to 1,215 s each on 16 vCPUs (Intel Xeon).", "RPBE single point, with a search for lower electronic states, in the DFT code, 4 runs (108 to 148 atoms): 30 to 104 s each on one H100.", "r²SCAN relaxation, 3 runs (147 atoms): 789 to 1,074 s each on 16 vCPUs (AMD EPYC, Intel Xeon).", "r²SCAN single point, with a search for lower electronic states, in the DFT code, 3 runs (147 atoms): 497 to 767 s each on 32 vCPUs (AMD EPYC, Intel Xeon).", "RPBE single point, with a search for lower electronic states, in the DFT code, 2 runs (147 atoms): 35 to 98 s each on one H200.", "r²SCAN relaxation, in which at least one calculation stopped for want of memory: 234 s on 8 vCPUs (AMD EPYC).", "r²SCAN relaxation (147 atoms): 21 s on one H200.", "r²SCAN relaxation, in which at least one calculation stopped for want of memory, 4 runs: 507 to 928 s each on 16 vCPUs (AMD EPYC, Intel Xeon, Intel Xeon 6975P-C).", "r²SCAN relaxation, 3 runs (147 to 148 atoms): 378 to 815 s each on 32 vCPUs (AMD EPYC, Intel Xeon).", "r²SCAN relaxation, 2 runs (147 atoms): 22 to 56 s each on one H100.", "r²SCAN single point, with a search for lower electronic states, in the DFT code, 4 runs (147 to 148 atoms): 101 to 184 s each on one H100.", "PBEsol single point, with a search for lower electronic states, in the DFT code, 3 runs (147 to 148 atoms): 48 to 56 s each on one H100."]}